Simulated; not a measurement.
{"formula": "BaMn3As3", "space_group": "P6_3/m", "property": "relaxed structure and formation energy", "method": {"name": "r²SCAN", "program": "dft", "known_error": "On magnetic metals in our tests, it missed measured formation enthalpies by 0.08 eV per atom and volumes by 2% on average. Its competing phases and elements may have used any of our builds. Put on one zero, their energies agreed within 0.13 meV per atom in nine of ten, but about one magnetic run in fifty ended in another state."}, "notes": ["A learned potential took the relaxation's first steps, and DFT finished it. No distortion of lower symmetry was looked for, except any that an order of spins or orbitals brings, so the crystal may be unstable against one.", "The hull is built from a list of measured and predicted phases of these elements, in the same method. Most of those were relaxed by a learned potential and then loosely by DFT, which in a few left the potential's cell as it was.", "In our tests the cohesive energies of 22 transition metals missed by 0.4 eV per atom on average, and a compound carries its elements' errors in proportion.", "The formation energy is relative to bcc Ba, antiferromagnetic δ-Mn (lower in r²SCAN than its usual form) and black As (not its usual form).", "Our list of phases has no other structure of this formula, so none was compared.", "r²SCAN can give a metal moments that are too large, or that the real one lacks, and can choose the wrong order.", "r²SCAN's large moments on Mn made several metals' volumes over 5% too large in our tests."], "caution": "Some of these results are doubtful; see the notes after them.", "values": {"formation_energy_eV_per_atom": -0.728, "energy_above_hull_meV_per_atom": 108, "cohesive_energy_eV_per_atom": 3.63, "band_gap_eV": 0.0, "states_at_fermi_level_per_eV_per_atom": 0.18, "unenhanced_sommerfeld_coefficient_mJ_per_K2_per_mol_of_atoms": 0.42, "density_g_per_cm3": 5.65, "volume_Å3_per_atom": 22.12, "magnetic_order": "antiferromagnetic", "kind_of_order_is_decided_in_this_method": true, "net_moment_μB_per_formula_unit": 0.0, "dimensions_of_bonding": 3, "is_polar": false, "nearest_neighbours_Å": {"Mn–As": 2.48, "Ba–As": 3.46}, "neighbours": {"Ba": "9 As (6 at 3.46 and 3 at 3.51 Å)", "Mn": "4 As (1 at 2.48, 1 at 2.49 and 2 at 2.55 Å) and 6 Mn (4 at 2.79 and 2 at 2.87 Å)", "As": "4 Mn (1 at 2.48, 1 at 2.49 and 2 at 2.55 Å) and 3 Ba (2 at 3.46 and 1 at 3.51 Å)"}, "shortest_distances_of_other_pairs_Å": {"Ba–Mn": 3.63}, "lowest_mixture_of_other_formulas": [{"formula": "BaMn2As2", "space_group": "I4/mmm", "share_of_atoms": 0.714, "formation_energy_eV_per_atom": -0.992, "structure_is_from": "the Materials Project"}, {"formula": "MnAs", "space_group": "P6_3/mmc", "share_of_atoms": 0.286, "formation_energy_eV_per_atom": -0.446, "structure_is_from": "the Materials Project"}], "energy_above_that_mixture_meV_per_atom": 108}, "structure": {"cell": {"a": 8.919, "c": 4.495}, "sites": [["Ba", "2c", "1/3", "2/3", 0.25], ["Mn", "6h", 0.0397, 0.2024, 0.25], ["As", "6h", 0.3493, 0.2814, 0.25]], "relaxed_in": "r²SCAN", "before_relaxation": {"source": "a calculated one from the Alexandria database", "space_group": "P6_3/m", "cell": {"a": 8.876, "c": 4.149}, "sites": [["Ba", "2c", "1/3", "2/3", 0.25], ["Mn", "6h", 0.0365, 0.1755, 0.25], ["As", "6h", 0.3437, 0.2742, 0.25]]}}, "notes_on_the_results": {"notes": ["The states at the Fermi level are averaged over about 0.1 eV. Its bands overlap so little that this average may be what gives it most of them, so they and the Sommerfeld coefficient are only rough.", "Through its 9 As, Ba shares faces with 2 Ba and 3 Mn, edges with 6 Ba and 6 Mn, and corners with 15 Mn. Through its 4 As, Mn shares a face with 1 Ba, edges with 2 Ba and 4 Mn, and corners with 5 Ba and 4 Mn (Mn–As–Mn 70 to 124°).", "It has no gap, as the valence and conduction bands overlap, by at least 0.07 eV.", "Its bands, in r²SCAN, touch or overlap only slightly, and that functional can close a real gap."]}, "run_times": {"relaxation_and_ground_state": ["The learned potential PET-OMat, first guess at the structure, which DFT may not use (14 atoms): 10 s on 4 vCPUs (AMD EPYC).", "r²SCAN single point (14 atoms, 54 k-points, spin-polarised): 27 s on 4 vCPUs (AMD EPYC).", "r²SCAN single point, 24 runs (spin-polarised): from 11 s (14 atoms, 250 k-points, light settings) to 71 s (28 atoms, 180 k-points, light settings) on 16 vCPUs (AMD EPYC), summing to 11 min.", "r²SCAN relaxation, 5 runs (14 atoms, spin-polarised): from 13 s (225 k-points, 2 steps) to 40 s (225 k-points, 13 steps) on 16 vCPUs (AMD EPYC), summing to 2.3 min.", "r²SCAN single point with band energies, 3 runs (14 atoms, 396 k-points, spin-polarised): from 28 s (bands at 21 k-points) to 64 s (bands at 120 k-points) on 16 vCPUs (AMD EPYC), summing to 2.1 min.", "Together these used 4.1 vCPU-hours."]}}